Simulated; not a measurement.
{"formula": "Y3SiN", "space_group": "Cmcm", "property": "magnetic ground state among collinear orders", "method": {"name": "r²SCAN", "program": "dft", "known_error": "On metals with no moment on V to Ni or in an f shell in our tests, it told rightly whether a magnet has a net moment or is an antiferromagnet in 4 of 7, gave moments to 7 of 18 that have no magnetic order, and made weak magnets' moments several times too large. Its competing phases and elements may have used one too. Put on one zero, their energies agreed within 0.13 meV per atom in nine of ten, but about one magnetic run in fifty ended in another state."}, "notes": ["The moments are spins alone, and a site's is that within a sphere whose radius is about 0.4 of its atom's shortest bond.", "A label such as Y2 counts that element's sites, in the structure's order."], "caution": "Some of these results are doubtful; see the notes after them.", "values": {"magnetic_order": "antiferromagnetic", "kind_of_order_is_decided_in_this_method": true, "net_moment_μB_per_formula_unit": 0.0, "site_moments_μB": {"Y2": [0.12, -0.12], "Si": [0.05, -0.05]}, "list_of_orders": [{"order": "the ground state's order", "energy_meV_per_magnetic_atom": -23}, {"order": "parallel spins", "energy_meV_per_magnetic_atom": 0}, {"order": "no moments", "energy_meV_per_magnetic_atom": 42}]}, "structure": {"cell": {"a": 3.668, "b": 12.237, "c": 9.297}, "sites": [["Y", "4c", 0, 0.0569, 0.25], ["Y", "8f", 0, 0.3722, 0.0524], ["Si", "4c", 0, 0.7454, 0.25], ["N", "4a", 0, 0, 0]], "relaxed_in": "r²SCAN", "starting_structure": "a calculated one from the Alexandria database"}, "ground_state": {"method": "r²SCAN", "program": "dft", "energy_above_hull_meV_per_atom": 81}, "notes_on_the_results": {"notes": ["By their coarse meshes of k-points, the list's energies can be several meV off.", "Spins are opposed in all of the Y2–Y2 pairs at 3.28 Å and in none at 3.64 Å. The spins form (010) layers 3.1 Å apart, two up and two down. The pairs that N bridges at over 140° are Y–N–Y at 4.92 Å (180°), all opposed. Only some starts reach its moments, and DFT often gives such a metal moments that the real one lacks, so this one's may not be real.", "This is the lowest state found from seven collinear starts. The list's distances and energies, per magnetic atom, are from rougher runs with fewer k-points, on the structure relaxed from parallel spins. With the two compared states relaxed and with the full k-points, this state lies 24 meV per magnetic atom below parallel spins. The list leaves out further states, from −8.5 up. The atoms that count as magnetic here are 2/3 of the Y."]}}